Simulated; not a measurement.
{"formula": "Na4HgP2", "space_group": "R-3m", "property": "point defect", "of": {"defect": "P on Hg's site"}, "method": {"name": "HSE06 supercell at one k-point, with the atoms held where r²SCAN+rVV10 left them after a search in PBEsol, and corrected for its size", "program": "VASP 6.6.1, with our DFT code for the band gap and the permittivities, our DFT code for the step to the valence-band top, our DFT code for the search for higher spins, and pydefect 0.10.1 for the correction", "known_error": "This sort of defect wasn't checked systematically, but donors' levels deeper than 0.1 eV were 0.3 eV from measured ones on average, and anion vacancies' 0.5 eV. Any check of this hybrid's levels against measurement, here or in the notes, used r²SCAN's step from the supercell's highest filled level to the valence-band top. None was repeated with the hybrid's own step, which is used here. That step is calculated in our DFT code, and is taken to be the same in VASP."}, "notes": ["Charges from +3 to −1 were calculated, in a supercell of 56 atoms whose images lie 9.9 Å apart. There, at one mean-value k-point, away from Γ, VASP relaxed 13 defect structures with PBEsol, and then, with r²SCAN+rVV10, the best at each charge that the defect held. A relaxation stops, often at its first step in the second functional, once it is predicted to gain under 4 meV more in the first or 8 meV in the second, and that gain is counted. One that runs out of steps may have up to 50 meV left. The size correction (after Kumagai and Oba) uses a static permittivity of 6.9 to 11.9 by axis.", "Only the nearest neighbours are listed, so longer bonds may be left out.", "The remaining notes are on the crystal's structure and ground state.", "Without spin–orbit coupling, a narrow gap in r²SCAN+rVV10 of a compound of Sb, Te, Hg or Tl can be too wide as well as too narrow."], "structure": {"cell": {"a": 4.949, "c": 25.442}, "sites": [["Na", "6c", 0, 0, 0.2066], ["Na", "6c", 0, 0, 0.4019], ["Hg", "3a", 0, 0, 0], ["P", "6c", 0, 0, 0.0937]], "relaxed_in": "r²SCAN+rVV10", "starting_structure": "a measured one from the Crystallography Open Database"}, "values": {"host_band_gap_eV": 1.58, "stable_charges": [1, 0, -1], "transition_levels": [{"charges": "+1/0", "above_valence_band_eV": 0.51, "below_conduction_band_eV": 1.08}, {"charges": "0/-1", "above_valence_band_eV": 1.44, "below_conduction_band_eV": 0.14}]}, "ground_state": {"method": "r²SCAN+rVV10", "program": "our DFT code", "energy_above_hull_meV_per_atom": 0, "magnetic_order": "none"}, "notes_on_the_results": {"notes": ["VASP then ran HSE06 on three of the defect's structures and on the perfect cell, with the atoms held. Those are the states that were stable in r²SCAN or might become so, and the hybrid hasn't tested any other charge. The valence-band top is the perfect cell's highest level, moved by HSE06's own step from its k-point to the true top, and the gap of 1.6 eV is HSE06's by our DFT code. These values leave out spin–orbit coupling, which narrows the ground state's gap by 0.06 eV. The step from the perfect cell's highest filled level to the valence-band top is 0.16 eV, by two HSE06 runs in our DFT code on r²SCAN+rVV10's structures: the perfect supercell at its one k-point, and the crystal's own cell on a k-mesh. Having only one k-point shifts that level, usually downwards through the exact exchange, and counting the step from it cancels that error.", "As the Fermi level rises through the gap, the defect's charge goes from +1 to 0, then −1. (+1/0) lies 0.51 eV above the valence-band top and 1.08 eV below the conduction-band bottom. (0/−1) lies 1.44 eV above the valence-band top and 0.14 eV below the conduction-band bottom.", "Counting from the valence-band top, the study from r²SCAN+rVV10's energies, in the same gap, has (+1/0) at 0.45 eV; (0/−1) at 1.42 eV.", "At a charge of +1, it has 2 P at 2.09 Å, where Hg had 2 P at 2.38 Å, and lies 0.8 Å off the site. At a charge of 0, with one unpaired electron and 51% of the atoms' spin on one P, it has 2 P at 2.19 Å, where Hg had 2 P at 2.38 Å, and lies 0.9 Å off the site. At a charge of −1, it has 2 P at 2.26 Å and 1 Na at 2.70 Å, where Hg had 2 P at 2.38 Å, and lies 1.0 Å off the site.", "Where a closed shell's last filled and first empty orbitals lay close in energy and were at least partly localised, our DFT code relaxed it in r²SCAN+rVV10 both without spin and as a triplet. For the charge of +1, where they lay 0.57 eV apart, the triplet lies 0.53 eV higher than the closed shell. For the charge of −1, where they lay 0.48 eV apart, the triplet puts an electron into the conduction band, and so isn't counted as a state of the defect; its total energy is 0.42 eV higher than the closed shell's. Our DFT code then ran HSE06 on both spins, each held at its own structure in r²SCAN+rVV10. In HSE06 the triplet at +1 is 0.61 eV higher than the closed shell. In HSE06 the triplet at −1 puts a carrier into a band. At the closed shell's structure instead, the triplet puts a carrier into a band. No state with opposed spins and no net moment was sought."]}, "run_times": {"this_property": ["Our DFT code, r²SCAN single point, 2 runs (7 atoms): 5 s (50 k-points) and 8 s (256 k-points) on 4 vCPUs (AMD EPYC).", "Our DFT code, r²SCAN single point with band energies, 4 runs (7 atoms, 50 k-points): from 6 s (bands at 19 k-points) to 8 s (bands at 56 k-points) on 4 vCPUs (AMD EPYC), summing to 28 s.", "Our DFT code, HSE06 single point with band energies (7 atoms, 108 k-points, bands at 3 k-points): 36 s on 16 vCPUs (Intel Xeon).", "Our DFT code, r²SCAN single point with band energies (7 atoms, 108 k-points, bands at 4 k-points): 7 s on 4 vCPUs (Intel Xeon).", "Our DFT code, r²SCAN DFPT Γ-point phonons, permittivity and Born charges with their ground state (7 atoms, 108 k-points, further k-points of its own for the field's response): 50 s on 16 vCPUs (Intel Xeon).", "pydefect, finite-size charge corrections, 19 runs: 2 to 4 s each on 4 vCPUs, summing to 48 s.", "Our DFT code, r²SCAN+rVV10 relaxation of a supercell's atoms, to compare its spins, 4 runs (56 atoms, 1 k-point): from 43 s (2 steps) to 7.0 min (spin-polarised, 5 steps) on 4 vCPUs (Intel Xeon), summing to 15 min.", "Our DFT code, HSE06 single point of a supercell, to compare its spins, 5 runs (56 atoms, 1 k-point): from 1.7 min to 8.4 min (spin-polarised) on 4 vCPUs (Intel Xeon), summing to 23 min.", "Our DFT code, HSE06 single point of the perfect supercell for the step to the valence-band top (56 atoms, 1 k-point): 33 s on 16 vCPUs (Intel Xeon).", "Our DFT code, HSE06 single point with band edges for the step to the valence-band top (7 atoms, 108 k-points): 53 s on 16 vCPUs (Intel Xeon).", "Its runs, timed or not, include those on the perfect crystal, and the semilocal search for the defect's structures."]}}